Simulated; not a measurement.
{"series": "Ions by the loss of Cl from TiClₙ(NH2), in the gas", "what_changes": "the number of Cl ligands, n", "about": "These values are gathered from the members' own records, and the series may have further members that aren't given here. A pair of members is compared in the methods that have both. The methods disagree on it if two put it in opposite orders, each by more than any stated margin, and it's otherwise too close to tell if one is within that margin. Signs are counted likewise. A percentage is null where the mean size is within the margin. Agreement between methods doesn't show that they're right.", "quantities": [{"quantity": "the threshold at 0 K of dissociative attachment, with the electron on what is lost, in eV", "methods_and_checks": ["A threshold is the least energy that an electron has to bring for the parts at rest, with no barrier or resonance calculated, and a negative one means that the step gives out energy. Single points in PySCF, in a triple-zeta basis with diffuse functions (quadruple zeta for CCSD(T)), on ωB97X-D3(BJ) structures, with a shared spin–orbit shift and, unless the value is vertical, zero-point energy. A member may never have been made. Each ion has the lowest form that any start reached. Other isomers weren't searched for, and may lie lower. Thresholds of attachment aren't checked against measurements."], "members": [{"member": "e⁻ + TiCl(NH2) → Ti(NH2) + Cl⁻", "ωB97M-V": 1.5, "PBE0-D3(BJ)": 1.47, "r²SCAN-D4": 1.52, "B2GP-PLYP-D3(BJ)": 1.59, "CCSD(T)": 1.65}, {"member": "e⁻ + TiCl2(NH2) → TiCl(NH2) + Cl⁻", "ωB97M-V": 1.19, "PBE0-D3(BJ)": 1.28, "r²SCAN-D4": 1.4, "B2GP-PLYP-D3(BJ)": 1.34, "CCSD(T)": 1.43}, {"member": "e⁻ + TiCl3(NH2) → TiCl2(NH2) + Cl⁻", "note": "ωB97M-V is 0.37 eV from CCSD(T) for this value, so the main value is unsure.", "ωB97M-V": 0.21, "PBE0-D3(BJ)": 0.43, "r²SCAN-D4": 0.7, "B2GP-PLYP-D3(BJ)": 0.63, "CCSD(T)": 0.59}], "agreement": {"margin": 0.05, "all methods": {"on_each_member's_sign": {"agree": 3, "disagree": 0}, "on_each_pair's_order": {"agree": 3, "disagree": 0}}, "PBE0-D3(BJ) against ωB97M-V": {"on_each_member's_sign": {"agree": 3, "disagree": 0}, "on_each_pair's_order": {"agree": 3, "disagree": 0}, "mean_difference": 0.0933, "mean_absolute_difference_as_percent_of_the_mean_size": 11.7, "mean_absolute_difference_in_changes_between_members_as_percent_of_their_mean_size": 19.4}, "r²SCAN-D4 against ωB97M-V": {"on_each_member's_sign": {"agree": 3, "disagree": 0}, "on_each_pair's_order": {"agree": 3, "disagree": 0}, "mean_difference": 0.24, "mean_absolute_difference_as_percent_of_the_mean_size": 24.8, "mean_absolute_difference_in_changes_between_members_as_percent_of_their_mean_size": 36.4}, "B2GP-PLYP-D3(BJ) against ωB97M-V": {"on_each_member's_sign": {"agree": 3, "disagree": 0}, "on_each_pair's_order": {"agree": 3, "disagree": 0}, "mean_difference": 0.22, "mean_absolute_difference_as_percent_of_the_mean_size": 22.8, "mean_absolute_difference_in_changes_between_members_as_percent_of_their_mean_size": 25.6}, "CCSD(T) against ωB97M-V": {"on_each_member's_sign": {"agree": 3, "disagree": 0}, "on_each_pair's_order": {"agree": 3, "disagree": 0}, "mean_difference": 0.257, "mean_absolute_difference_as_percent_of_the_mean_size": 26.6, "mean_absolute_difference_in_changes_between_members_as_percent_of_their_mean_size": 17.8}}}, {"quantity": "the threshold at 0 K of dissociative ionisation, in eV", "methods_and_checks": ["A threshold is the least energy that an electron has to bring for the parts at rest, with no barrier or resonance calculated, and a negative one means that the step gives out energy. Single points in PySCF, in a triple-zeta basis with diffuse functions (quadruple zeta for CCSD(T)), on ωB97X-D3(BJ) structures, with a shared spin–orbit shift and, unless the value is vertical, zero-point energy. A member may never have been made. Each ion has the lowest form that any start reached. Other isomers weren't searched for, and may lie lower. The check that follows covers only the members that are marked as within it. On 16 measured thresholds of dissociative ionisation (of halomethanes, three hydrides and three carbonyls), ωB97M-V is off by a mean of 0.25 eV (2.1%), which passes the limit of 3% that was set beforehand, as do its trends."], "members": [{"member": "e⁻ + TiCl(NH2) → Ti(NH2)⁺ + Cl + 2 e⁻", "ωB97M-V": 11.25, "PBE0-D3(BJ)": 11.29, "r²SCAN-D4": 11.49, "B2GP-PLYP-D3(BJ)": 11.32, "CCSD(T)": 11.46}, {"member": "e⁻ + TiCl2(NH2) → TiCl(NH2)⁺ + Cl + 2 e⁻", "ωB97M-V": 11.96, "PBE0-D3(BJ)": 11.95, "r²SCAN-D4": 12.08, "B2GP-PLYP-D3(BJ)": 12.0, "CCSD(T)": 12.12}, {"member": "e⁻ + TiCl3(NH2) → TiCl2(NH2)⁺ + Cl + 2 e⁻", "ωB97M-V": 12.06, "PBE0-D3(BJ)": 12.05, "r²SCAN-D4": 12.11, "B2GP-PLYP-D3(BJ)": 12.04, "CCSD(T)": 12.11}], "agreement": {"margin": 0.05, "all methods": {"on_each_member's_sign": {"agree": 3, "disagree": 0}, "on_each_pair's_order": {"agree": 2, "disagree": 0, "too_close_to_tell": 1}}, "PBE0-D3(BJ) against ωB97M-V": {"on_each_member's_sign": {"agree": 3, "disagree": 0}, "on_each_pair's_order": {"agree": 3, "disagree": 0}, "mean_difference": 0.00667, "mean_absolute_difference_as_percent_of_the_mean_size": 0.2, "mean_absolute_difference_in_changes_between_members_as_percent_of_their_mean_size": 6.2}, "r²SCAN-D4 against ωB97M-V": {"on_each_member's_sign": {"agree": 3, "disagree": 0}, "on_each_pair's_order": {"agree": 2, "disagree": 0, "too_close_to_tell": 1}, "mean_difference": 0.137, "mean_absolute_difference_as_percent_of_the_mean_size": 1.2, "mean_absolute_difference_in_changes_between_members_as_percent_of_their_mean_size": 23.5}, "B2GP-PLYP-D3(BJ) against ωB97M-V": {"on_each_member's_sign": {"agree": 3, "disagree": 0}, "on_each_pair's_order": {"agree": 2, "disagree": 0, "too_close_to_tell": 1}, "mean_difference": 0.03, "mean_absolute_difference_as_percent_of_the_mean_size": 0.4, "mean_absolute_difference_in_changes_between_members_as_percent_of_their_mean_size": 11.1}, "CCSD(T) against ωB97M-V": {"on_each_member's_sign": {"agree": 3, "disagree": 0}, "on_each_pair's_order": {"agree": 2, "disagree": 0, "too_close_to_tell": 1}, "mean_difference": 0.14, "mean_absolute_difference_as_percent_of_the_mean_size": 1.2, "mean_absolute_difference_in_changes_between_members_as_percent_of_their_mean_size": 19.8}}}, {"quantity": "the threshold at 0 K of dissociative attachment, with the electron on what remains, in eV", "methods_and_checks": ["A threshold is the least energy that an electron has to bring for the parts at rest, with no barrier or resonance calculated, and a negative one means that the step gives out energy. Single points in PySCF, in a triple-zeta basis with diffuse functions (quadruple zeta for CCSD(T)), on ωB97X-D3(BJ) structures, with a shared spin–orbit shift and, unless the value is vertical, zero-point energy. A member may never have been made. Each ion has the lowest form that any start reached. Other isomers weren't searched for, and may lie lower. Thresholds of attachment aren't checked against measurements."], "members": [{"member": "e⁻ + TiCl(NH2) → Ti(NH2)⁻ + Cl", "ωB97M-V": 4.36, "PBE0-D3(BJ)": 4.44, "r²SCAN-D4": 4.61, "B2GP-PLYP-D3(BJ)": 4.42, "CCSD(T)": 4.31}, {"member": "e⁻ + TiCl2(NH2) → TiCl(NH2)⁻ + Cl", "note": "In the reference determinant of CCSD(T), TiCl(NH2)⁻ is a mixture of spins (⟨S²⟩ is 1.03, against 0.75 for a pure doublet), which makes CCSD(T) and B2GP-PLYP-D3(BJ) less sure.", "ωB97M-V": 3.9, "PBE0-D3(BJ)": 4.13, "r²SCAN-D4": 4.31, "B2GP-PLYP-D3(BJ)": 4.18, "CCSD(T)": 4.02}, {"member": "e⁻ + TiCl3(NH2) → TiCl2(NH2)⁻ + Cl", "note": "ωB97M-V is 0.47 eV from CCSD(T) for this value, so the main value is unsure. CCSD(T) is unsure, since its triples move it by 0.85 eV for this value.", "ωB97M-V": 2.48, "PBE0-D3(BJ)": 2.72, "r²SCAN-D4": 3.19, "B2GP-PLYP-D3(BJ)": 2.96, "CCSD(T)": 2.95}], "agreement": {"margin": 0.05, "all methods": {"on_each_member's_sign": {"agree": 3, "disagree": 0}, "on_each_pair's_order": {"agree": 3, "disagree": 0}}, "PBE0-D3(BJ) against ωB97M-V": {"on_each_member's_sign": {"agree": 3, "disagree": 0}, "on_each_pair's_order": {"agree": 3, "disagree": 0}, "mean_difference": 0.183, "mean_absolute_difference_as_percent_of_the_mean_size": 5.1, "mean_absolute_difference_in_changes_between_members_as_percent_of_their_mean_size": 8.5}, "r²SCAN-D4 against ωB97M-V": {"on_each_member's_sign": {"agree": 3, "disagree": 0}, "on_each_pair's_order": {"agree": 3, "disagree": 0}, "mean_difference": 0.457, "mean_absolute_difference_as_percent_of_the_mean_size": 12.8, "mean_absolute_difference_in_changes_between_members_as_percent_of_their_mean_size": 24.5}, "B2GP-PLYP-D3(BJ) against ωB97M-V": {"on_each_member's_sign": {"agree": 3, "disagree": 0}, "on_each_pair's_order": {"agree": 3, "disagree": 0}, "mean_difference": 0.273, "mean_absolute_difference_as_percent_of_the_mean_size": 7.6, "mean_absolute_difference_in_changes_between_members_as_percent_of_their_mean_size": 22.3}, "CCSD(T) against ωB97M-V": {"on_each_member's_sign": {"agree": 3, "disagree": 0}, "on_each_pair's_order": {"agree": 3, "disagree": 0}, "mean_difference": 0.18, "mean_absolute_difference_as_percent_of_the_mean_size": 6.0, "mean_absolute_difference_in_changes_between_members_as_percent_of_their_mean_size": 27.7}}}]}